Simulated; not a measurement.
{"series": "Wet etching of SiH(SiH₃)₂–SiH₃, with 4 further water molecules", "what_changes": "the etchant", "about": "These values are gathered from the members' own records, and the series may have further members that aren't given here. A pair of members is compared in the methods that have both. The methods disagree on it if two put it in opposite orders, each by more than any stated margin, and it's otherwise too close to tell if one is within that margin. Signs are counted likewise. A percentage is null where the mean size is within the margin. Agreement between methods doesn't show that they're right.", "quantities": [{"quantity": "the free-energy barrier at 25 °C, in kJ/mol, as the largest rise from the separate reactants, their complex or an intermediate", "methods_and_checks": ["Each cluster is a free molecule, whose name gives the bond that breaks after a dash, or as atoms 1 and 2 of its SMILES, and one step's rate isn't a film's etch rate. The functionals' values are def2-TZVPD single points by PySCF 2.15.1, in SMD water unless another continuum is named, on B3LYP-D4's structures, which a learned potential proposed, and with B3LYP-D4's vibrations. Any CCSD(T) is Psi4 1.11's DLPNO, with MP2's correction to the basis limit and ωB97M-V's solvation. The separate reactants are the cluster alone, and the etchant with its waters, each at 1 mol/L but for water, which is pure. Every method's barrier is along the path whose top is the lowest found by ωB97M-V, though it may start from a minimum beside that path, and every method's highest free energy is on that same path, which needn't be the lowest by the other methods. These calculations missed their check against measurements. ωB97M-V's barriers are 13 kJ/mol (17%) off on average for molecules in water, and order 49 of 53 clearly different pairs rightly, but its differences are about as far off as the measured ones are large. Against films' etch rates it's 27 kJ/mol (30%) off for Si, Ge and their compounds, and 44 (54%) too low for metals' oxides. It orders only 24 of 35 clear pairs of films rightly, and wrongly makes nitride faster than silica in dilute HF, and Ge slower than Si in H₂O₂.", {"for": ["OH⁻"], "about": "Water's own path also runs in such a bath, so a barrier above water's doesn't mean that this etchant slows the step."}, {"for": ["H₂O₂, as an oxidant", "HO₂⁻, as an oxidant"], "about": "In our oxidations by peroxides, ωB97M-V is on average 14 kJ/mol (about 12% of the barrier) above CCSD(T) at 100 highest saddles whose O–O is over 1.7 Å, by up to 49, but on average level with it at 292 shorter ones. So a barrier with a long O–O is probably too high, and its choice between two mechanisms with unlike O–O lengths is unreliable."}, {"for": ["H₂O₂, as an oxidant", "HO₂⁻, as an oxidant"], "about": "The products' complex is the lowest oxidised form that was found, which may lie further steps beyond the last saddle."}], "members": [{"member": "water", "note": "Direct.", "ωB97M-V": 147.0, "PBE0-D3(BJ)": 142.8, "r²SCAN-D4": 140.7, "LC-ωPBE-D3(BJ)": 158.9, "ωB97M-V in C-PCM": 160.3}, {"member": "OH⁻", "note": "Associative.", "ωB97M-V": 63.6, "PBE0-D3(BJ)": 67.0, "r²SCAN-D4": 70.4, "LC-ωPBE-D3(BJ)": 82.3, "CCSD(T)": 74.4, "ωB97M-V in C-PCM": 55.5}, {"member": "HF", "note": "Associative.", "ωB97M-V": 119.4, "PBE0-D3(BJ)": 127.6, "r²SCAN-D4": 120.1, "LC-ωPBE-D3(BJ)": 134.5, "CCSD(T)": 135.9, "ωB97M-V in C-PCM": 128.5}, {"member": "F⁻", "note": "Associative.", "ωB97M-V": 123.1, "PBE0-D3(BJ)": 135.1, "r²SCAN-D4": 131.3, "LC-ωPBE-D3(BJ)": 146.9, "CCSD(T)": 142.8, "ωB97M-V in C-PCM": 116.2}, {"member": "HF₂⁻", "note": "Associative.", "ωB97M-V": 128.6, "PBE0-D3(BJ)": 135.3, "r²SCAN-D4": 121.1, "LC-ωPBE-D3(BJ)": 143.7, "ωB97M-V in C-PCM": 126.4}, {"member": "H₂O₂, as an oxidant", "note": "Oxidation in several steps.", "ωB97M-V": 134.9, "PBE0-D3(BJ)": 120.0, "r²SCAN-D4": 91.4, "LC-ωPBE-D3(BJ)": 157.3, "ωB97M-V in C-PCM": 144.7}, {"member": "HO₂⁻, as an oxidant", "note": "Oxidation in several steps.", "ωB97M-V": 70.4, "PBE0-D3(BJ)": 60.9, "r²SCAN-D4": 49.4, "LC-ωPBE-D3(BJ)": 101.6, "ωB97M-V in C-PCM": 59.7}], "agreement": {"margin": 4.0, "all methods": {"on_each_member's_sign": {"agree": 7, "disagree": 0}, "on_each_pair's_order": {"agree": 13, "disagree": 6, "too_close_to_tell": 2}}, "PBE0-D3(BJ) against ωB97M-V": {"on_each_member's_sign": {"agree": 7, "disagree": 0}, "on_each_pair's_order": {"agree": 15, "disagree": 4, "too_close_to_tell": 2}, "mean_difference": 0.243, "mean_absolute_difference_as_percent_of_the_mean_size": 7.5, "mean_absolute_difference_in_changes_between_members_as_percent_of_their_mean_size": 32.7}, "r²SCAN-D4 against ωB97M-V": {"on_each_member's_sign": {"agree": 7, "disagree": 0}, "on_each_pair's_order": {"agree": 14, "disagree": 5, "too_close_to_tell": 2}, "mean_difference": -8.94, "mean_absolute_difference_as_percent_of_the_mean_size": 11.9, "mean_absolute_difference_in_changes_between_members_as_percent_of_their_mean_size": 56.4}, "LC-ωPBE-D3(BJ) against ωB97M-V": {"on_each_member's_sign": {"agree": 7, "disagree": 0}, "on_each_pair's_order": {"agree": 18, "disagree": 0, "too_close_to_tell": 3}, "mean_difference": 19.7, "mean_absolute_difference_as_percent_of_the_mean_size": 17.6, "mean_absolute_difference_in_changes_between_members_as_percent_of_their_mean_size": 21.3}, "ωB97M-V in C-PCM against ωB97M-V": {"on_each_member's_sign": {"agree": 7, "disagree": 0}, "on_each_pair's_order": {"agree": 19, "disagree": 0, "too_close_to_tell": 2}, "mean_difference": 0.614, "mean_absolute_difference_as_percent_of_the_mean_size": 7.6, "mean_absolute_difference_in_changes_between_members_as_percent_of_their_mean_size": 31.9}, "CCSD(T) against ωB97M-V": {"on_each_member's_sign": {"agree": 3, "disagree": 0}, "on_each_pair's_order": {"agree": 2, "disagree": 0, "too_close_to_tell": 1}, "mean_difference": 15.7, "mean_absolute_difference_as_percent_of_the_mean_size": 15.4, "mean_absolute_difference_in_changes_between_members_as_percent_of_their_mean_size": 15.0}}}, {"quantity": "the path's highest free energy above the separate reactants at 25 °C, in kJ/mol", "methods_and_checks": ["Each cluster is a free molecule, whose name gives the bond that breaks after a dash, or as atoms 1 and 2 of its SMILES, and one step's rate isn't a film's etch rate. The functionals' values are def2-TZVPD single points by PySCF 2.15.1, in SMD water unless another continuum is named, on B3LYP-D4's structures, which a learned potential proposed, and with B3LYP-D4's vibrations. Any CCSD(T) is Psi4 1.11's DLPNO, with MP2's correction to the basis limit and ωB97M-V's solvation. The separate reactants are the cluster alone, and the etchant with its waters, each at 1 mol/L but for water, which is pure. Every method's barrier is along the path whose top is the lowest found by ωB97M-V, though it may start from a minimum beside that path, and every method's highest free energy is on that same path, which needn't be the lowest by the other methods. These calculations missed their check against measurements. ωB97M-V's barriers are 13 kJ/mol (17%) off on average for molecules in water, and order 49 of 53 clearly different pairs rightly, but its differences are about as far off as the measured ones are large. Against films' etch rates it's 27 kJ/mol (30%) off for Si, Ge and their compounds, and 44 (54%) too low for metals' oxides. It orders only 24 of 35 clear pairs of films rightly, and wrongly makes nitride faster than silica in dilute HF, and Ge slower than Si in H₂O₂.", {"for": ["OH⁻"], "about": "Water's own path also runs in such a bath, so a barrier above water's doesn't mean that this etchant slows the step."}, {"for": ["H₂O₂, as an oxidant", "HO₂⁻, as an oxidant"], "about": "In our oxidations by peroxides, ωB97M-V is on average 14 kJ/mol (about 12% of the barrier) above CCSD(T) at 100 highest saddles whose O–O is over 1.7 Å, by up to 49, but on average level with it at 292 shorter ones. So a barrier with a long O–O is probably too high, and its choice between two mechanisms with unlike O–O lengths is unreliable."}, {"for": ["H₂O₂, as an oxidant", "HO₂⁻, as an oxidant"], "about": "The products' complex is the lowest oxidised form that was found, which may lie further steps beyond the last saddle."}], "members": [{"member": "water", "ωB97M-V": 147.0, "PBE0-D3(BJ)": 142.8, "r²SCAN-D4": 140.7, "LC-ωPBE-D3(BJ)": 158.9, "ωB97M-V in C-PCM": 160.3}, {"member": "OH⁻", "ωB97M-V": 63.6, "PBE0-D3(BJ)": 67.0, "r²SCAN-D4": 70.4, "LC-ωPBE-D3(BJ)": 82.3, "CCSD(T)": 74.4, "ωB97M-V in C-PCM": 55.5}, {"member": "HF", "ωB97M-V": 119.4, "PBE0-D3(BJ)": 127.6, "r²SCAN-D4": 120.1, "LC-ωPBE-D3(BJ)": 134.5, "CCSD(T)": 135.9, "ωB97M-V in C-PCM": 128.5}, {"member": "F⁻", "ωB97M-V": 123.1, "PBE0-D3(BJ)": 135.1, "r²SCAN-D4": 131.3, "LC-ωPBE-D3(BJ)": 146.9, "CCSD(T)": 142.8, "ωB97M-V in C-PCM": 116.2}, {"member": "HF₂⁻", "ωB97M-V": 128.6, "PBE0-D3(BJ)": 135.3, "r²SCAN-D4": 121.1, "LC-ωPBE-D3(BJ)": 143.7, "ωB97M-V in C-PCM": 126.4}, {"member": "H₂O₂, as an oxidant", "ωB97M-V": 134.9, "PBE0-D3(BJ)": 120.0, "r²SCAN-D4": 91.4, "LC-ωPBE-D3(BJ)": 157.3, "ωB97M-V in C-PCM": 144.7}, {"member": "HO₂⁻, as an oxidant", "ωB97M-V": 70.4, "PBE0-D3(BJ)": 60.9, "r²SCAN-D4": 49.4, "LC-ωPBE-D3(BJ)": 101.6, "ωB97M-V in C-PCM": 59.7}], "agreement": {"margin": 4.0, "all methods": {"on_each_member's_sign": {"agree": 7, "disagree": 0}, "on_each_pair's_order": {"agree": 13, "disagree": 6, "too_close_to_tell": 2}}, "PBE0-D3(BJ) against ωB97M-V": {"on_each_member's_sign": {"agree": 7, "disagree": 0}, "on_each_pair's_order": {"agree": 15, "disagree": 4, "too_close_to_tell": 2}, "mean_difference": 0.243, "mean_absolute_difference_as_percent_of_the_mean_size": 7.5, "mean_absolute_difference_in_changes_between_members_as_percent_of_their_mean_size": 32.7}, "r²SCAN-D4 against ωB97M-V": {"on_each_member's_sign": {"agree": 7, "disagree": 0}, "on_each_pair's_order": {"agree": 14, "disagree": 5, "too_close_to_tell": 2}, "mean_difference": -8.94, "mean_absolute_difference_as_percent_of_the_mean_size": 11.9, "mean_absolute_difference_in_changes_between_members_as_percent_of_their_mean_size": 56.4}, "LC-ωPBE-D3(BJ) against ωB97M-V": {"on_each_member's_sign": {"agree": 7, "disagree": 0}, "on_each_pair's_order": {"agree": 18, "disagree": 0, "too_close_to_tell": 3}, "mean_difference": 19.7, "mean_absolute_difference_as_percent_of_the_mean_size": 17.6, "mean_absolute_difference_in_changes_between_members_as_percent_of_their_mean_size": 21.3}, "ωB97M-V in C-PCM against ωB97M-V": {"on_each_member's_sign": {"agree": 7, "disagree": 0}, "on_each_pair's_order": {"agree": 19, "disagree": 0, "too_close_to_tell": 2}, "mean_difference": 0.614, "mean_absolute_difference_as_percent_of_the_mean_size": 7.6, "mean_absolute_difference_in_changes_between_members_as_percent_of_their_mean_size": 31.9}, "CCSD(T) against ωB97M-V": {"on_each_member's_sign": {"agree": 3, "disagree": 0}, "on_each_pair's_order": {"agree": 2, "disagree": 0, "too_close_to_tell": 1}, "mean_difference": 15.7, "mean_absolute_difference_as_percent_of_the_mean_size": 15.4, "mean_absolute_difference_in_changes_between_members_as_percent_of_their_mean_size": 15.0}}}, {"quantity": "the free energy of the whole reaction with the neutral reagent, between separate molecules with no explicit water at 25 °C, in kJ/mol", "methods_and_checks": ["Each cluster is a free molecule, whose name gives the bond that breaks after a dash, or as atoms 1 and 2 of its SMILES, and one step's rate isn't a film's etch rate. The functionals' values are def2-TZVPD single points by PySCF 2.15.1, in SMD water unless another continuum is named, on B3LYP-D4's structures, which a learned potential proposed, and with B3LYP-D4's vibrations. Any CCSD(T) is Psi4 1.11's DLPNO, with MP2's correction to the basis limit and ωB97M-V's solvation. The separate reactants are the cluster alone, and the etchant with its waters, each at 1 mol/L but for water, which is pure.", "Against eight measured equilibria, ωB97M-V's net reactions are 28 kJ/mol (109%) too favourable for the four in which HF replaces a borate's OH, and 6 (47%) off on average for the rest.", {"for": ["HF"], "about": "Against the NBS tables (Wagman et al., J. Phys. Chem. Ref. Data 11, Suppl. 2, 1982), ωB97M-V in SMD hydrates a lone HF 14 kJ/mol (43%) too weakly, and a water 4 kJ/mol (16%) too strongly, which by itself makes the side with HF too high."}], "members": [{"member": "water", "ωB97M-V": -60.4, "PBE0-D3(BJ)": -39.5, "r²SCAN-D4": -52.9, "LC-ωPBE-D3(BJ)": -45.9, "CCSD(T)": -53.1, "ωB97M-V in C-PCM": -64.4}, {"member": "HF", "ωB97M-V": -92.4, "PBE0-D3(BJ)": -68.5, "r²SCAN-D4": -85.0, "LC-ωPBE-D3(BJ)": -76.4, "CCSD(T)": -84.6, "ωB97M-V in C-PCM": -93.7}, {"member": "H₂O₂, as an oxidant", "ωB97M-V": -477.9, "PBE0-D3(BJ)": -451.6, "r²SCAN-D4": -464.6, "LC-ωPBE-D3(BJ)": -467.2, "CCSD(T)": -485.8, "ωB97M-V in C-PCM": -480.0}], "agreement": {"margin": 4.0, "all methods": {"on_each_member's_sign": {"agree": 3, "disagree": 0}, "on_each_pair's_order": {"agree": 3, "disagree": 0}}, "PBE0-D3(BJ) against ωB97M-V": {"on_each_member's_sign": {"agree": 3, "disagree": 0}, "on_each_pair's_order": {"agree": 3, "disagree": 0}, "mean_difference": 23.7, "mean_absolute_difference_as_percent_of_the_mean_size": 11.3, "mean_absolute_difference_in_changes_between_members_as_percent_of_their_mean_size": 1.3}, "r²SCAN-D4 against ωB97M-V": {"on_each_member's_sign": {"agree": 3, "disagree": 0}, "on_each_pair's_order": {"agree": 3, "disagree": 0}, "mean_difference": 9.4, "mean_absolute_difference_as_percent_of_the_mean_size": 4.5, "mean_absolute_difference_in_changes_between_members_as_percent_of_their_mean_size": 1.4}, "LC-ωPBE-D3(BJ) against ωB97M-V": {"on_each_member's_sign": {"agree": 3, "disagree": 0}, "on_each_pair's_order": {"agree": 3, "disagree": 0}, "mean_difference": 13.7, "mean_absolute_difference_as_percent_of_the_mean_size": 6.5, "mean_absolute_difference_in_changes_between_members_as_percent_of_their_mean_size": 1.3}, "CCSD(T) against ωB97M-V": {"on_each_member's_sign": {"agree": 3, "disagree": 0}, "on_each_pair's_order": {"agree": 3, "disagree": 0}, "mean_difference": 2.4, "mean_absolute_difference_as_percent_of_the_mean_size": 3.6, "mean_absolute_difference_in_changes_between_members_as_percent_of_their_mean_size": 3.8}, "ωB97M-V in C-PCM against ωB97M-V": {"on_each_member's_sign": {"agree": 3, "disagree": 0}, "on_each_pair's_order": {"agree": 3, "disagree": 0}, "mean_difference": -2.47, "mean_absolute_difference_as_percent_of_the_mean_size": 1.2, "mean_absolute_difference_in_changes_between_members_as_percent_of_their_mean_size": 0.6}}}]}